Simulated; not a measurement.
{"formula": "V2O5", "space_group": "Cmcm", "property": "relaxed structure and formation energy", "method": {"name": "r²SCAN+rVV10", "program": "dft", "known_error": "On layered crystals in our tests, it missed measured formation enthalpies by 0.08 eV per atom and volumes by 1.9% on average. Its competing phases and elements may have used one too. Put on one zero, their energies agreed within 0.13 meV per atom in nine of ten, but about one magnetic run in fifty ended in another state."}, "notes": ["A learned potential took the relaxation's first steps, and DFT finished it. No distortion of lower symmetry was looked for, except any that an order of spins or orbitals brings, so the crystal may be unstable against one.", "The hull is built from a list of measured and predicted phases of these elements, in the same method. Most of those were relaxed by a learned potential and then loosely by DFT, which in a few left the potential's cell as it was.", "In our tests the cohesive energies of 22 transition metals missed by 0.4 eV per atom on average, and a compound carries its elements' errors in proportion.", "A label such as O1 counts that element's sites, in the structure's order.", "The formation energy is relative to bcc V and O₂ molecules.", "In our tests on thirteen oxides of pentavalent V, the gap in r²SCAN was from 13% narrower than the measured one to 30% wider, and more often wider."], "caution": "Some of these results are doubtful; see the notes after them.", "values": {"formation_energy_eV_per_atom": -2.449, "energy_above_hull_meV_per_atom": 58, "cohesive_energy_eV_per_atom": 5.89, "band_gap_eV": 2.49, "gap_is_direct": false, "least_direct_gap_eV": 2.69, "density_g_per_cm3": 3.09, "volume_Å3_per_atom": 13.96, "magnetic_order": "none", "dimensions_of_bonding": 2, "is_polar": false, "nearest_neighbours_Å": {"V–O": 1.57}, "neighbours": {"V": "5 O (1 at 1.57 and 4 at 1.78 to 2.02 Å) [distorted VO₅ square pyramid]", "O1": "2 V at 1.78 Å (137° apart)", "O2": "1 V at 1.57 Å", "O3": "3 V (2 at 1.87 and 1 at 2.02 Å)"}, "shortest_distances_of_other_pairs_Å": {"V–V": 3.1}, "lowest_mixture_of_other_formulas": [{"formula": "V3O7", "space_group": "I4/mmm", "share_of_atoms": 0.952, "formation_energy_eV_per_atom": -2.563, "structure_is_from": "the Materials Project"}, {"formula": "O2", "space_group": "P4_2/mnm", "share_of_atoms": 0.048, "formation_energy_eV_per_atom": -0.069, "structure_is_from": "the Materials Project"}], "energy_above_that_mixture_meV_per_atom": -5}, "measured": ["Measured on V2O5 (Pmmn): band gap 2.23 eV.", "Measured on V2O5 (Pmmn): cohesive energy 5.56 eV per atom.", "Measured on V2O5 (orthorhombic, Pmmn): cohesive energy 3802 kJ/mol (atomization energy at 0 K).", "Measured on V2O5 (rhombic, Pmmn): density 3.357 g/cm³ (291 K).", "Measured on V2O5 (Pmmn): density 3.35 g/cm³ (298 K).", "Measured on V2O5 (Pmmn): density 3.36 g/cm³ (293 K).", "Measured on V2O5 (Pmmn): formation enthalpy -370.6 kcal/mol (298.15 K).", "Measured on V2O5 (Pmmn): formation enthalpy -2.31 eV/atom (298 K).", "Measured on V2O5 (Pmmn): formation enthalpy -373 kcal/mol (298 K).", "Measured on V2O5 (layered bulk V2O5, Pmmn): optical gap 2.35 eV (optical measurement from earlier literature).", "Measured on V2O5 (phase not stated): optical gap 2.2 eV (undoped).", "Measured on V2O5 (Pmmn): smallest direct gap 2.3 eV (powder, diffuse reflectance).", "Measured on V2O5 (Pmmn): volume 12.91 Å³/atom (diffraction).", "Measured on V2O5 (Pmmn): volume 12.80 Å³/atom (292 K, diffraction).", "Measured on V2O5 (Pmmn): volume 12.65 Å³/atom (diffraction)."], "structure": {"cell": {"a": 3.529, "b": 9.737, "c": 11.371}, "sites": [["V", "8f", 0, 0.2031, 0.1047], ["O", "4c", 0, 0.2706, 0.25], ["O", "8f", 0, 0.0433, 0.1197], ["O", "8f", 0, 0.2506, 0.5682]], "relaxed_in": "r²SCAN+rVV10", "before_relaxation": {"source": "a calculated one from the Alexandria database", "space_group": "Cmcm", "cell": {"a": 3.618, "b": 10.922, "c": 11.514}, "sites": [["V", "8f", 0, 0.2049, 0.1025], ["O", "4c", 0, 0.2626, 0.25], ["O", "8f", 0, 0.0588, 0.114], ["O", "8f", 0, 0.251, 0.5685]]}}, "notes_on_the_results": {"notes": ["In a separate calculation of its elastic constants at 0 K, a strain lowered the structure's energy, so it came out mechanically unstable. These values are for it undistorted.", "The strongest bonds, judged by their lengths, form layers, and the shortest contact between those is O–O at 2.85 Å.", "The crystal lies 58 meV per atom above another structure of this formula, one from our own calculations in space group P4/n. That structure has a formation energy of −2.507 eV per atom and 12.1 Å³ per atom, and is listed with 14 atoms in its primitive cell. On its own mesh of k-points, that structure's gap is 1.6 eV in r²SCAN+rVV10.", "Another structure of this formula, a measured one (COD 2020756) in space group Pmmn, lies 44 meV per atom below the crystal.", "No moments survive from a start with parallel spins.", "The band gap is indirect, from a point near k = (0.33, 1, 0.33) to the zone-boundary point k = (0, 1, 0). The least direct gap lies at Γ. Here k is in the reciprocal axes of the conventional cell."]}, "run_times": {"relaxation_and_ground_state": ["The learned potential PET-OMat, first guess at the structure, which DFT may not use (14 atoms): 11 s on 4 vCPUs (Intel Xeon).", "r²SCAN+rVV10 single point (14 atoms, 48 k-points, spin-polarised): 12 s on 4 vCPUs (AMD EPYC).", "r²SCAN+rVV10 relaxation, 2 runs (14 atoms): 9 s (192 k-points, 2 steps) and 10 s (48 k-points, 10 steps) on 16 vCPUs (AMD EPYC).", "r²SCAN+rVV10 relaxation (14 atoms, 48 k-points, 2 steps): 9 s on 4 vCPUs (AMD EPYC).", "r²SCAN+rVV10 single point with band energies (14 atoms, 48 k-points, bands at 77 k-points): 6 s on 16 vCPUs (AMD EPYC).", "r²SCAN+rVV10 single point with band energies, 3 runs (14 atoms, 48 k-points): from 9 s (bands at 10 k-points) to 11 s (bands at 39 k-points) on 4 vCPUs (AMD EPYC), summing to 30 s.", "Together these used 11 vCPU-minutes."]}}